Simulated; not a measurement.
{"property": "capture of carriers at a defect's level", "host": "α-quartz SiO₂", "formula": "SiO2", "space_group": "P3_221", "defect": "Ge on a site of Si next to Mg on a site of Si", "symbol": "Ge_Si–Mg_Si", "level": "(-1/-2)", "series": ["Capture at the levels of Ge_Si–Mg_Si in α-quartz SiO₂", "Capture at the (-1/-2) level of Ge_Si in α-quartz SiO₂, alone and with a neighbouring defect", "Capture at the (-1/-2) level of Mg_Si in α-quartz SiO₂, alone and with a neighbouring defect"], "method": "Every value is calculated by DFT, and not measured, in our plane-wave PAW DFT code. Each is under its method's name: the screened hybrid HSE06; DD-r²SCAN, which is r²SCAN with a share of 1/ε∞ = 0.417 of unscreened exact exchange; the middle-range hybrid HISS; or plain r²SCAN, whose gap is too narrow. The cell has 144 sites, on r²SCAN's lattice, with one mean-value k-point and smooth cutoffs centred on 510 eV (HSE06 and HISS) and 540 eV (DD-r²SCAN and r²SCAN). Each charge's start came from a search of many sites, shapes and spins in r²SCAN and HSE06, on an earlier build. HSE06 relaxed those starts. To find two states that a downhill path joins, one charge's structure is then given the other charge and relaxed. Each method relaxed both states at those spins, and followed each along the line through the minima, with closed shells kept unpolarised. Lower electronic states were searched for at both minima's structures, and not at the other points. The points take a looser SCF tolerance than the default, which moved a test's energy by under 0.2 meV. Where the carrier leaves its orbital on the defect, the difference of the two curves is extended as a straight line. Levels have Kumagai and Oba's correction (Phys. Rev. B 89, 195205), and count from that method's own band edges. The ions beyond the cell are added, as a second vibration that a point charge displaces, to the relaxation energies, Huang–Rhys factors, light, barriers and cross-sections. Cross-sections follow Alkauskas, Yan and Van de Walle (Phys. Rev. B 90, 075202), on each method's anharmonic curves. All take HSE06's electron–phonon coupling with the bands within 26 meV of the edge, uncorrected for the cell's charge, and a point charge's Sommerfeld factor at HSE06's harmonic mean mass. That analysis is by our own code. There is no spin–orbit coupling, dispersion term, vibrational entropy or narrowing of the gap by vibrations.", "lab_check": {"result": "This kind missed most of the marks that were set before it was compared with measurements. Only its levels passed. The figures are HSE06's, mostly for Si, Ge and GaN, and no gate oxide or silicon nitride was checked.", "levels": "Passed in HSE06 and DD-r²SCAN, and missed in the other two. 55 of 57 were found, and missed by 0.13 eV on average (10% of the gap), and by up to 0.67. DD-r²SCAN's missed by 0.13, HISS's by 0.18 and r²SCAN's by 0.28. Differences within a host missed by 0.14 eV, which is 90% of their mean size, though those over 0.2 eV had the right sign in 93% of pairs. The only three in oxides (Ga₂O₃ and ZnO) were all about 0.4 eV too shallow (34 to 71% of their depth). HSE06's gaps of GaN and AlN are 8% too narrow, and the other hybrids' 5 to 16% too wide. Oxides' gaps may be further off.", "relaxation_energies": "Missed. 20 were too large by 0.17 eV on average (53% of the measured mean), as an offset and not a factor, and the other hybrids' were larger still. In GaN about 0.07 eV of that comes from how the measured ones are defined. Changes within a host were good to 28%, and those over 0.1 eV had the right sign in 96% of pairs. Ten phonon energies were 37% too low, largely as they leave out the ions beyond the cell.", "light": "Missed. All 16 energies were too low, by 0.45 eV on average (17%; DD-r²SCAN's missed by 12% and HISS's by 11%) and by up to 1.3 in ZnO, though changes over 0.2 eV within a host all had the right sign. Ten widths in GaN were within 11% on average, but their order was unreliable.", "cross_sections": "Missed badly. 30 of 44 got a value. The 16 that release under three times their relaxation energy were off by a median factor of 10, and by up to 10⁵. The other 14 were off by a median factor of about 6,000, and by up to 10¹⁰ or more, nearly all too low, as were all 7 at attractive centres.", "barriers": "Missed. The cross-sections' own had a value for only 11, which missed by 0.02 eV on average, or as much as their size. Of the 16 classical barriers on the curves, 8 were under 0.1 eV, and the rest were 0.12 to 2.3 eV. So a high barrier or a small cross-section here doesn't show that the real capture is slow."}, "known_error": "A random sample, of 69 levels of 25 defects, was repeated in HSE06 in a cell about twice as large, at one k-point. In gaps over 2 eV the levels moved by 0.3% of the gap on average, the relaxation energies by 1.5% of their mean and the barriers by 5% of theirs. In narrower gaps those were 1.3%, 7% and 27%, the last mostly in a few cases. Cross-sections typically moved under twofold, but at worst by over 10⁵ (in Ge). By the later, fuller set of those repeats, about one in nine distances between the minima, and one in seven Huang–Rhys factors, moved by 10% or more. Searching 26 crossings in all coordinates changed their barriers by about 20% of their mean, and lowered 5 by over 0.1 eV. In a small cell, VASP's HSE06 repeated 172 sums of the two relaxation energies to 0.3% of their mean in the wider gaps, and to 0.5% in the narrower. In one more it ended in another electronic state, and was 55% higher. A barrier that rests on an extended curve is rough. Searching 61 defects again, with three times the random moves, found a lower state at 7 of their 183 stable charges (4%).", "definitions": "Q is the mass-weighted distance along the straight line from the higher charge's minimum (x = 0) to the lower's (x = 1). A charge's relaxation energy is its energy at the other's structure above its own minimum. Its phonon energy is from the cell's curvature along Q about that minimum, and its Huang–Rhys factor counts the phonons in its relaxation. A barrier on the curves is the least classical energy at which the two states meet, with the carrier at its band's edge. Tunnelling or a crossing off the line can make a real activation energy far lower, and a repulsive centre's field adds to it. Marcus's is (released − λ)²/4λ, for the mean relaxation energy λ, where the two are within twofold. A capture is inverted if it releases more than the final charge's relaxation energy. Light's energies are vertical ones, between the level and that band's edge. They're given where they lie in the gap and both charges keep the carrier on the defect, and don't show that it glows. A width is at half height, for a Gaussian. It takes one vibration along the line for all those in the cell, and so is narrower than they would give wherever soft and stiff ones both take part. A cross-section is for direct capture by many phonons alone, into one final structure, and is the coefficient over √(3kT/m), with the density-of-states mass. It leaves out capture through excited or hydrogen-like states, other vibrations, Auger capture and light, so a real one can be far larger. The carrier is taken to be in its band, though many oxides trap holes by themselves. A host's atom between the sites, with an empty site beside it, has sometimes just swung aside by about 1 Å, with its bonds whole. A small v is a vacancy.", "notes_with_values_in_HSE06_unless_they_name_another_method": ["Some of these results are doubtful; see the notes after them."], "band_gap_eV": {"HSE06": 7.82, "DD-r²SCAN": 10.58, "HISS": 8.97, "r²SCAN": 6.61}, "level_above_valence_band_eV": {"HSE06": 3.06, "DD-r²SCAN": 4.89, "HISS": 3.72, "r²SCAN": 2.41}, "distance_between_the_minima_u½Å": {"HSE06": 3.26, "DD-r²SCAN": 2.86, "HISS": 2.91, "r²SCAN": 2.06}, "longest_move_of_an_atom_Å": {"HSE06": 0.28, "DD-r²SCAN": 0.24, "HISS": 0.24, "r²SCAN": 0.17}, "part_of_each_relaxation_energy_from_ions_beyond_the_cell_eV": 0.33, "states": [{"charge": -1, "net_spin_μB": 1, "structure_in_HSE06": "One Mg lies 0.44 Å from a 4-fold site of Si, with 4 O at 1.83 to 1.98 Å. One Ge lies on a 4-fold site of Si, with 4 O at 1.72 to 1.74 Å. Those two atoms are 3.33 Å apart.", "relaxation_energy_eV": {"HSE06": 0.9, "DD-r²SCAN": 1.45, "HISS": 1.33, "r²SCAN": 0.66}, "phonon_energy_meV": {"HSE06": 25, "DD-r²SCAN": 32, "HISS": 31, "r²SCAN": 26}, "Huang_Rhys_factor": {"HSE06": 26.0, "DD-r²SCAN": 37.0, "HISS": 35.0, "r²SCAN": 16.0}}, {"charge": -2, "net_spin_μB": 0, "structure_in_HSE06": "One Mg lies on a 4-fold site of Si, with 4 O at 1.88 to 1.91 Å. One Ge lies on a 4-fold site of Si, with 4 O at 1.66 to 1.77 Å. Those two atoms are 3.15 Å apart.", "relaxation_energy_eV": {"HSE06": 1.27, "DD-r²SCAN": 1.6, "HISS": 1.58, "r²SCAN": 0.8}, "phonon_energy_meV": {"HSE06": 27, "DD-r²SCAN": 39, "HISS": 38, "r²SCAN": 31}, "Huang_Rhys_factor": {"HSE06": 38.0, "DD-r²SCAN": 35.0, "HISS": 36.0, "r²SCAN": 18.0}}], "electron_capture": {"reaction": "Ge_Si–Mg_Si(-1) + e⁻ → Ge_Si–Mg_Si(-2)", "centre": "repulsive", "energy_released_eV": {"HSE06": 4.76, "DD-r²SCAN": 5.69, "HISS": 5.25, "r²SCAN": 4.2}, "barrier_rests_on_an_extended_curve_in": "r²SCAN", "barrier_on_the_curves_eV": {"DD-r²SCAN": "over 2.5", "r²SCAN": "over 2.5"}, "Marcus's_barrier_eV": {"HSE06": "over 2.5", "DD-r²SCAN": "over 2.5", "HISS": 2.48, "r²SCAN": "over 2.5"}, "emitted_light_eV": {"HSE06": 3.49, "DD-r²SCAN": 4.09, "HISS": 3.68, "r²SCAN": 3.39}, "its_width_at_0_K_eV": {"HSE06": 0.62, "DD-r²SCAN": 0.69, "HISS": 0.68, "r²SCAN": 0.57}, "absorbed_light_that_frees_the_carrier_eV": {"HSE06": 5.65, "DD-r²SCAN": 7.13, "HISS": 6.58, "r²SCAN": 4.86}, "doubts_on_the_cross_section": "In HSE06 the capture releases over three times its relaxation energy, where one vibration gives far too little, and other routes usually take over. A point charge overstates the repulsion of so heavy or weakly screened a carrier.", "direct_multiphonon_cross_section_at_300_K_cm²": {"HSE06": "under 1e-24", "DD-r²SCAN": "under 1e-24", "HISS": "under 1e-24", "r²SCAN": "under 1e-24"}, "in_HSE06": {"coupling_eV_per_u½Å": 0.0035, "coupling_taken_at": "Ge_Si–Mg_Si(-2)", "Sommerfeld_factor_at_300_K": 3.5e-05}}, "hole_capture": {"reaction": "Ge_Si–Mg_Si(-2) + h⁺ → Ge_Si–Mg_Si(-1)", "centre": "attractive", "energy_released_eV": {"HSE06": 3.06, "DD-r²SCAN": 4.89, "HISS": 3.72, "r²SCAN": 2.41}, "barrier_rests_on_an_extended_curve_in": "DD-r²SCAN, HISS and r²SCAN", "barrier_on_the_curves_eV": {"HSE06": "not found, as the level stops moving", "DD-r²SCAN": "over 2.5", "HISS": "1.1 to 2.0, by where the extension begins"}, "Marcus's_barrier_eV": {"HSE06": 0.91, "DD-r²SCAN": 1.87, "HISS": 0.88, "r²SCAN": 0.96}, "emitted_light_eV": {"HSE06": 2.17, "DD-r²SCAN": 3.45, "HISS": 2.39, "r²SCAN": 1.75}, "its_width_at_0_K_eV": {"HSE06": 0.51, "DD-r²SCAN": 0.65, "r²SCAN": 0.52}, "absorbed_light_that_frees_the_carrier_eV": {"HSE06": 4.33, "DD-r²SCAN": 6.49, "HISS": 5.3, "r²SCAN": 3.21}, "doubts_on_the_cross_section": "An attractive centre often captures much faster through its hydrogen-like states.", "direct_multiphonon_cross_section_at_300_K_cm²": {"DD-r²SCAN": "under 1e-24", "r²SCAN": 3e-20}, "in_HSE06": {"coupling_eV_per_u½Å": 0.0077, "coupling_taken_at": "Ge_Si–Mg_Si(-1)", "Sommerfeld_factor_at_300_K": 130.0}}, "agreement_between_methods": {"the_level_lies": {"in the gap's lower half": "HSE06, DD-r²SCAN, HISS and r²SCAN"}, "the_lower_barrier_on_the_curves_is": {"neither, within 0.05 eV or both too high": "DD-r²SCAN", "the hole's": "r²SCAN"}, "the_electron's_capture_is": {"inverted": "HSE06, DD-r²SCAN, HISS and r²SCAN"}, "the_hole's_capture_is": {"inverted": "HSE06, DD-r²SCAN, HISS and r²SCAN"}, "range_of_λ_among_the_hybrids_as_percent_of_its_mean": 33}, "atoms_in_HSE06": {"orbital_that_takes_the_carrier": "By Löwdin's projections at x = 0.5 and one k-point, which can make like atoms differ, it has 50% on O4 (mostly p) and 31% on O7 (mostly p), and 0% on the half of the atoms that is furthest from the defect.", "bonds_and_near_distances_that_change_most_Å_from_-1_to_-2": ["O4–O7 2.59 → 3.06", "O4–Ge1 1.743 → 1.659", "O4–Mg1 1.982 → 1.910", "Si1–O7 1.595 → 1.547", "O5–Mg1 1.832 → 1.879", "O6–Mg1 1.838 → 1.883", "O2–Ge1 1.725 → 1.759"], "columns": "atom | place at x = 0, in Å from the defect's middle | move to x = 1, in Å | moments at x = 0 and 1, in μB | Bader charges likewise", "nearest_atoms": ["Mg1 | -0.36 1.34 0.91 | -0.10 -0.20 -0.05 | 0.01 0.00 | 1.75 1.75", "Ge1 | 0.36 -1.34 -0.91 | 0.00 0.08 -0.08 | 0.02 0.00 | 2.61 2.57", "O1 | -0.54 -2.67 -1.53 | 0.04 -0.02 0.01 | 0.00 0.00 | -1.50 -1.53", "O2 | 1.43 -1.91 0.32 | 0.01 0.03 -0.06 | 0.00 0.00 | -1.49 -1.52", "O3 | 1.34 -0.71 -2.20 | 0.14 -0.12 -0.09 | 0.02 0.00 | -1.49 -1.52", "O4 | -0.75 -0.12 -0.37 | 0.07 0.09 -0.25 | 0.58 0.00 | -0.94 -1.36", "O5 | -1.11 2.83 0.16 | -0.05 -0.05 0.11 | 0.01 0.00 | -1.65 -1.65", "O6 | 1.41 1.30 1.40 | -0.07 -0.01 -0.02 | 0.00 0.00 | -1.66 -1.66", "O7 | -1.47 0.31 2.08 | 0.01 0.10 0.22 | 0.31 0.00 | -1.40 -1.66", "Si1 | -2.94 0.59 2.63 | 0.01 0.07 0.08 | 0.01 0.00 | 3.33 3.33"]}, "curves_in_HSE06": {"columns": "x | Q in u½Å | the cell's energy in eV above its own minimum, of Ge_Si–Mg_Si(-1) | of Ge_Si–Mg_Si(-2). Brackets mark a point that the curve leaves out, as one charge's electrons are changing their state there or before it, and a dash one that wasn't obtained.", "points": ["-1.63 | -5.32 | 2.640 | 7.368", "-1.24 | -4.05 | 1.427 | 5.130", "-0.84 | -2.76 | 0.621 | 3.350", "-0.44 | -1.44 | 0.159 | 1.984", "0.00 | 0.00 | 0.000 | 0.935", "0.25 | 0.82 | 0.046 | 0.521", "0.50 | 1.63 | 0.174 | 0.230", "0.75 | 2.45 | 0.356 | 0.057", "1.00 | 3.26 | 0.564 | 0.000", "1.39 | 4.54 | 0.953 | 0.139", "1.81 | 5.92 | (1.548) | 0.601", "2.24 | 7.30 | – | 1.401", "2.68 | 8.76 | – | 2.599"]}, "host_crystal": {"primitive_cell_Å": ["4.9192 0.0000 0.0000", "-2.4596 4.2602 0.0000", "0.0000 0.0000 5.4160"], "supercell_matrix": [[-2, 1, 0], [-2, -3, 0], [2, 1, 2]], "nearest_image_Å": 13, "means_over_directions_in_r²SCAN": {"optical_permittivity": 2.4, "static_permittivity": 4.5, "mean_longitudinal_optical_phonon_meV": 124}, "masses_of_one_band_and_valley_in_HSE06": {"electron": {"density_of_states": 0.49, "harmonic_mean": 0.49}, "hole": {"density_of_states": 4.2, "harmonic_mean": 3.0}}}, "notes_on_the_results": {"notes_with_values_in_HSE06_unless_they_name_another_method": ["This Ge_Si–Mg_Si(-2) lies 0.02 eV above the lowest that was found at that charge. The level between the two charges' lowest states is at 3.04 eV from the valence band's edge.", "In HSE06 the level stops moving along the line before it reaches the valence band. An excited state, which an extended curve may follow, or other motions could still take it there, so this doesn't show that holes are captured slowly.", "In HISS the range of the hole's barrier includes an extension from a point at which two orbitals seem to mix, which tends to be too high.", "In HISS the carrier changes its orbital on the defect between the minima. The curves keep to one orbital, so barriers beyond that change are less sure.", "A level that involves a strongly relaxed state can depend on the cell. "]}, "run_times": ["HSE06 relaxation and search for lower electronic states in our DFT code, 3 runs (144 atoms): 17 to 42 s each on one H100.", "HSE06 in our DFT code: both charges' relaxations, the points of both curves, and the searches for lower electronic states (144 atoms): 149 s on one H100.", "HSE06 relaxation of the perfect supercell, and band edges in the primitive cell, in our DFT code (144 atoms): 15 s on one H200.", "HSE06 electron–phonon couplings with the band edges in our DFT code (144 atoms): 127 s on one H100.", "DD-r²SCAN in our DFT code: both charges' relaxations, the points of both curves, and the searches for lower electronic states (144 atoms): 217 s on one H100.", "DD-r²SCAN relaxation of the perfect supercell, and band edges in the primitive cell, in our DFT code (144 atoms): 14 s on one H200.", "HISS in our DFT code: both charges' relaxations, the points of both curves, and the searches for lower electronic states (144 atoms): 187 s on one H100.", "HISS relaxation of the perfect supercell, and band edges in the primitive cell, in our DFT code (144 atoms): 24 s on one H200.", "r²SCAN in our DFT code: both charges' relaxations, the points of both curves, and the searches for lower electronic states (144 atoms): 653 s on 32 vCPUs (Intel Xeon 6975P-C).", "r²SCAN relaxation of the perfect supercell, and band edges in the primitive cell, in our DFT code (144 atoms): 10 s on 32 vCPUs (AMD EPYC)."]}